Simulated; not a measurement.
{"formula": "ScTaO4", "space_group": "P2/c", "property": "point defect", "of": {"defect": "Pr on Sc's site"}, "method": {"name": "r²SCAN supercell at one k-point, searched from several starting structures in PBEsol, relaxed in VASP, given its energies by single points in our DFT code, corrected for its size, and set against HSE06's band edges, with VASP's changes of energy in a larger supercell of 240 atoms, with the 4f electrons of Pr held in the core, as many as Pr³⁺ has", "program": "VASP 6.6.1 for the supercells' structures, with our DFT code for their energies, our DFT code for the band edges and the permittivity, and pydefect 0.10.1 for the correction", "known_error": "This sort of defect wasn't checked systematically, but donors' levels deeper than 0.1 eV were 0.4 eV from measured ones on average, and anion vacancies' 0.6 eV; any level at which the 4f shell of Pr gains or loses an electron is missing, and so is any charge that needs one; formation energies were 0.5 eV off for Schottky and Frenkel pairs, nearly all in halides, and a like calculation of neutral oxygen vacancies was 0.8 eV off; those tests had no larger supercell. All those tests but the oxygen vacancies' had VASP's energies for the supercells, and not our DFT code's. The cells weren't relaxed again in our DFT code, which would usually change the energies only slightly."}, "notes": ["Charges from +4 to −2 were calculated, in a supercell of 96 atoms whose images lie 11.2 Å apart. There, at one mean-value k-point, away from Γ, VASP relaxed 45 defect structures with PBEsol, and then, with r²SCAN, the best at each charge that the defect held. A relaxation stops, often at its first step in the second functional, once it is predicted to gain under 4 meV more in the first or 8 meV in the second, and that gain is counted. One that runs out of steps may have up to 50 meV left. The size correction (after Kumagai and Oba) uses a static permittivity of 19 to 28 by axis.", "The 4f electrons of Pr are held in the core, so any band edge, level or trapping that they would bring is left out.", "The remaining notes are on the crystal's structure and ground state.", "In a wide-gap oxide of Ti, V, Nb, Ta, Mo or W, the gap in r²SCAN is typically 0 to 15% below the measured edge of absorption, by our tests."], "caution": "Some of these results are doubtful; see the notes after them.", "structure": {"cell": {"a": 4.806, "b": 5.69, "c": 5.111, "beta": 91.41}, "sites": [["Sc", "2e", 0, 0.177, 0.25], ["Ta", "2f", 0.5, 0.6777, 0.25], ["O", "4g", 0.2358, 0.1159, 0.5944], ["O", "4g", 0.2824, 0.3932, 0.0646]], "relaxed_in": "r²SCAN", "starting_structure": "a calculated one from the Materials Project"}, "values": {"host_band_gap_eV": 5.8, "stable_charges": [4, 0], "further_charges_may_be_stable": true, "transition_levels": [{"charges": "+4/0", "above_valence_band_eV": 0.68, "below_conduction_band_eV": 5.12}], "formation_energy_with_fermi_level_at_valence_band_top_eV": {"+4": -1.7, "+2": 0.02, "0": 1.03}, "formation_energy_with_fermi_level_in_mid_gap_eV": 1.03, "growth_for_these_energies": {"favours_the_defect": "most", "chemical_potentials_from_elements_at_0_K_eV": {"Pr": -2.85, "Sc": -2.9}, "in_equilibrium_with": ["solid PrTaO₄ (structure by analogy)"]}}, "ground_state": {"method": "r²SCAN", "program": "our DFT code", "energy_above_hull_meV_per_atom": 0, "magnetic_order": "none"}, "notes_on_the_results": {"notes": ["Aligned by the mean electrostatic potential, HSE06's valence-band top lies 0.70 eV below r²SCAN's, and its conduction-band bottom 0.45 eV above r²SCAN's, whose gap is 4.65 eV with the supercell's settings. These values leave out spin–orbit coupling, which hardly changes the ground state's gap. Unless it is said below, a deep level stays put while those edges move, so its depth changes by that edge's shift.", "The formation energies and levels are from single points in our DFT code with r²SCAN, at the same k-point, on the structures that VASP relaxed: the perfect cell's and the defect's at charges of +4, +3, +2 and 0, and also as the trapped hole distorts it. The elements' energies are our DFT code's too, as the chemical potentials are. The structures, the spins, the orbitals that decide which states count, the changes in the larger supercell and the relaxation that follows a capture are VASP's. So are r²SCAN's own gap and band edges above, and the energy by which the perfect crystal traps a carrier, which therefore compares only roughly with the energies here. Our DFT code holds the 4f electrons of Pr in the core too, with an f projector that was set by agreement with VASP.", "With r²SCAN, VASP also relaxed the states that are stable or nearly so in a larger supercell, of 240 atoms whose images lie 15.4 Å apart, and corrected them likewise. That changed their energies by +0.31 eV at +4, +0.08 eV at +2, −0.08 eV at +1 with the hole trapped and −0.08 eV at 0. The results include those changes, while the structures, the relaxation that follows a capture and any other state's energy are the first cell's. Counting from the valence-band top, the first cell alone gave (+4/0) unsettled at 0.78 eV.", "The level (+4/0) is where those two charges cross, but the charge +3 may be stable between them, since its electron might trap itself in so polar a crystal, and no distortion that would trap it was calculated. Whatever that state's energy, the charges +4 and +2 cross 0.86 eV above the valence-band top and 4.94 eV below the conduction-band bottom. The charge of 0 may not be stable at all, since the state at a charge of +3 may lie lower.", "At a charge of 0, it has 6 O at 2.23 to 2.43 Å, where Sc had 6 O at 2.08 to 2.18 Å. At a charge of +4, it has 7 O at 2.22 to 2.70 Å, where Sc had 6 O at 2.08 to 2.18 Å, and lies 0.3 Å off the site, and one O atom has moved 1.7 Å off its site.", "At a charge of +2 it or the atoms near it can rearrange, but the best such structure that was found misses being stable by 0.35 eV where it comes nearest: it has 6 O at 2.18 to 2.47 Å, where Sc had 6 O at 2.08 to 2.18 Å, and lies 0.4 Å off the site, and 2 O atoms have moved 0.7 Å off their sites.", "The following capture's numbers are only for information, and aren't settled, since one of its two states is never stable. At a charge of +1 the defect can capture an electron from the conduction-band bottom, which frees 5.22 eV. The atoms then move, by 3.3 amu^½ Å in mass-weighted distance, and give 1.19 eV to phonons, so the emission peaks at 4.03 eV. Of that relaxation, 0.30 eV is the correction for the cell's size, mostly for the ions' polarisation beyond it. The motion and its forces are only those within the cell. By the forces that set off that motion, the phonons' mean energy is 52 meV, and so the Huang–Rhys factor is 23. That makes the band 0.59 eV wide at half its height in the cold, and 0.67 eV at 300 K. The two states' parabolas cross 3.4 eV up, which is the classical barrier to capture without light. Any error in HSE06's gap passes into these energies. This capture is at the level (+1/0), 0.58 eV above the valence-band top and 5.22 eV below the conduction-band bottom. That isn't among the levels above, since the state at a charge of +1 misses being stable by 0.10 eV where it comes nearest. In that state the hole traps itself. 72% of its orbital is on one O. The O's bond to Ta, of 1.88 Å, lengthens by 0.18 Å, its bond to Sc, of 2.08 Å, lengthens by 0.09 Å, and its bond to Pr, of 2.43 Å, lengthens by 0.08 Å.", "These further numbers aren't settled. A state at a charge of +3 isn't counted, since this method can't put a further, loosely held hole on the same footing as the trapped first one. If it is counted, then by r²SCAN's own states, at +4, +3, +2 and 0, without the trapped one, (+4/0) lies 0.68 eV above the valence-band top, and the metastable (+4/+3) lies 0.82 eV above the valence-band top.", "With the Fermi level at the valence-band top, the formation energy is 0.45 eV at a charge of +1. By these runs that charge is never stable.", "O₂ is taken as no richer than at 1000 K and 1 bar, and all else is at 0 K. With the Fermi level less than 0.42 eV above the valence-band top its energy is below zero, so it would form until it had pushed the Fermi level back.", "The level (+4/0) lies inside r²SCAN's own valence band, and would leave the gap if it moved with that edge to HSE06's. By this method, the last hole at a charge of +4 is bound hardly more deeply, if at all, than one that traps itself in the perfect crystal, which gains 0.59 eV with its self-interaction avoided. So it may belong or pass to the host, and that charge may not be stable. An electron that might trap itself beside it wasn't sought. This Pr has no valence electron left to give once the defect's charge is 0, so at +4 the further holes are on the host's atoms, some of which may have formed a new bond. Only the nearest neighbours are listed, so longer bonds may be left out. In such a compound of Ta, HSE06's gap may be too wide as well as too narrow, and the levels' depths err with it. The edges' error also passes into the formation energies of charged states, and of those with a shallow or localised carrier.", "The remaining notes are on the crystal's structure and ground state.", "Learned potentials relaxed some other structures of this formula and put them higher, and DFT didn't calculate them, so one may still be lower."]}, "run_times": {"this_property": ["Our DFT code, r²SCAN single point, 2 runs: 14 s (12 atoms, 72 k-points) and 57 s (96 atoms, 1 k-point) on 4 vCPUs.", "Our DFT code, r²SCAN single point, 5 runs (96 atoms, 1 k-point): from 22 s to 43 s (spin-polarised, charged cell) on 16 vCPUs (Intel Xeon), summing to 2.4 min.", "Our DFT code, HSE06 single point with band energies (12 atoms, 40 k-points, bands at 13 k-points): 68 s on 16 vCPUs (AMD EPYC).", "Our DFT code, r²SCAN single point with band energies, 2 runs (12 atoms, 144 k-points): 10 s (bands at 4 k-points) and 27 s (bands at 18 k-points) on 4 vCPUs.", "Our DFT code, r²SCAN DFPT Γ-point phonons, permittivity and Born charges with their ground state (12 atoms, 72 k-points, further k-points of its own for the field's response): 18 s on 16 vCPUs (AMD EPYC).", "pydefect, finite-size charge corrections, 56 runs: 2 to 6 s each on 4 vCPUs, summing to 2.2 min.", "Its runs, timed or not, include those on the perfect crystal, and any on an element, but not those behind its hull of competing phases."]}}